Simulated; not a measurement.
{"material": "amorphous SiO₂/largely crystalline HfO₂ with an oxide layer of 50% Ca and 50% Zr", "family": "dipole layers between amorphous silica and largely crystalline hafnia", "design": {"dopant": "Zr", "codopant": "Ca", "share": 50}, "added_cations_1e14_per_cm2": {"Ca": 3.63, "Zr": 3.63}, "method": "Learned potentials made this structure. NEP89 quenched the two films, and PET-MAD relaxed them, and then, with every mass set to 25 u, melted the middle of the stack at 5000 K, held it at 3200 K for 4.5 ps, cooled it to 1400 K in 9 ps and then to 100 K, and relaxed it. r²SCAN at 500 eV (PAW, Γ point, dipole correction) then relaxed it for up to 12 steps, towards 0.12 eV/Å. Atoms tagged 0 stayed where the potentials put them, and those tagged 2 moved as one body. The undoped stacks' and crystalline oxides' values were calculated beforehand in the DFT code, with the same PAW files. A threshold shift is the vacuum step of a blank, which is the same stack with a layer of HfO₂, less this stack's.", "check_against_measurements": "This method missed its check: for six elements, differences between mean shifts were 0.32 V off, where 0.25 was allowed and predicting no change gives 0.44. That supports a large change's direction, and not its size. The other quantities are unchecked. No measured shift was compared for Ca. No measured shift was compared for Zr.", "limits": "There is no silicon channel, gate metal or fixed charge, and the layer was put at the interface by hand. The potentials have no explicit long-range electrostatics. PET-MAD's energies favour large dipoles more than r²SCAN's do, so it probably exaggerates differences between layers. The slab's free faces can set its gap. The melt's height is fixed by an assumed volume for each oxide, which the added thickness mostly repeats.", "note": "This is one small glass. Its step scatters from glass to glass by 0.6 to 1.2 V, depending on the layer, so only the mean of many is a prediction. A state's shares are as the DFT code divides it among the atoms, and another division would give other shares.", "zero_of_the_shifts": "The blank only adds HfO₂ to HfO₂, which should shift nothing, yet its vacuum step lies 0.26 ± 0.05 V from that of the stack with no layer, for an unknown cause. So the zero of these shifts is unsure by about that much, and those from the blank were mostly more negative than the measured ones.", "threshold_shift_of_all_cells_V": {"mean": -0.482, "standard_error": 0.075, "cells": 127, "mean_from_the_stack_with_no_layer": -0.213}, "r2SCAN": {"vacuum_step_hafnia_less_silica_eV": -1.79, "slab_gap_eV": 4.321, "highest_filled_state_shares": {"O": 0.95, "Si": 0.01, "Hf": 0.01, "Ca": 0.0, "Zr": 0.03}, "lowest_empty_state_shares": {"O": 0.39, "Si": 0.0, "Hf": 0.45, "Ca": 0.02, "Zr": 0.14}, "threshold_shift_V": -0.155, "largest_force_left_eV_per_angstrom": 0.116, "dopants": {"Ca": {"effective_coordination_number": 4.85, "oxygen_bond_angstrom": 2.367, "share_of_its_oxygens_on_Si": 0.65, "share_of_its_oxygens_on_Hf": 0.47}, "Zr": {"effective_coordination_number": 5.52, "oxygen_bond_angstrom": 2.105, "share_of_its_oxygens_on_Si": 0.53, "share_of_its_oxygens_on_Hf": 0.35}}, "Si_O_Si_bridges": 41, "oxygens_on_one_Si": 14, "O_O_bonds": 0}, "structure_from_the_learned_potentials": {"cell_angstrom": [10.5, 10.5, 29.0], "elements": "O O O O O Si Si O Si Si Si Si O O O O O O Si O O O Si O Si Si O Si Si O O O O O O Si O O O O Si O O O O Si Si Si O O O Si Si Si O O O O O O O Si O O O Si O O Si Si O O Hf Hf O Hf Hf O Hf O O O O O Hf O O O O Hf O O Hf Hf Hf Hf Hf O Hf O O Hf Hf O O O O O O O O Hf O O Hf O Hf O O O O O Hf O O Hf O O O O O Hf O O O O Hf O Hf O O O Hf O O Ca O O O O O Zr O Ca Zr O O O Ca O Zr Ca Zr O", "tags": "11100010101011010011110001001100010111001110101101010011110111000111000021212112221112111112212111112221211122222222222121111112212221112112122211111111111111111111", "positions_angstrom": [[7.291, 0.636, 9.777], [1.248, 7.812, 9.818], [7.315, 10.086, 12.19], [3.056, 2.138, 5.322], [9.836, 2.84, 7.615], [6.588, 8.017, 8.572], [9.211, 4.182, 15.172], [6.633, 6.939, 7.368], [2.771, 8.261, 9.43], [5.746, 5.693, 6.88], [4.129, 3.347, 10.864], [9.728, 3.36, 6.061], [9.294, 9.659, 10.551], [1.35, 3.04, 11.817], [7.892, 8.933, 8.417], [2.274, 0.427, 11.568], [4.562, 0.267, 6.49], [6.863, 2.815, 7.555], [7.904, 6.701, 10.881], [7.591, 8.192, 14.949], [4.642, 3.278, 12.385], [6.659, 7.366, 10.043], [1.737, 2.535, 6.156], [1.404, 1.349, 7.232], [3.181, 6.99, 6.735], [0.332, 6.462, 9.909], [0.522, 5.616, 8.564], [4.098, 9.515, 7.356], [8.726, 9.254, 12.042], [3.922, 9.904, 13.375], [2.936, 9.624, 8.508], [5.341, 8.984, 8.245], [10.031, 4.957, 6.186], [9.63, 9.746, 13.266], [1.696, 6.51, 6.334], [1.782, 1.785, 10.823], [3.505, 8.696, 10.851], [2.318, 5.008, 13.372], [3.284, 7.019, 8.37], [5.412, 4.876, 8.241], [3.696, 10.082, 11.771], [0.594, 1.598, 9.737], [3.205, 4.716, 10.872], [1.871, 3.975, 6.924], [3.14, 2.298, 10.127], [6.883, 3.196, 5.96], [1.88, 4.604, 11.822], [7.118, 9.537, 15.684], [3.531, 8.483, 6.234], [6.601, 0.417, 14.924], [0.426, 2.668, 5.2], [1.51, 5.444, 14.798], [5.512, 3.273, 8.355], [0.095, 1.511, 8.188], [9.243, 6.694, 9.962], [8.344, 7.674, 12.119], [0.771, 5.623, 11.247], [1.225, 7.011, 14.968], [6.562, 4.777, 5.831], [5.021, 0.423, 11.222], [7.167, 2.093, 12.03], [8.501, 10.179, 9.215], [9.449, 0.382, 8.09], [4.343, 6.039, 6.155], [8.344, 2.953, 5.353], [6.619, 0.749, 11.27], [5.478, 3.12, 9.964], [2.682, 5.063, 15.884], [0.892, 5.282, 7.026], [4.426, 1.811, 6.113], [4.299, 2.592, 7.536], [5.72, 2.302, 5.265], [7.346, 1.639, 23.37], [0.365, 2.572, 19.573], [2.094, 0.496, 23.789], [0.347, 7.861, 19.639], [3.846, 1.646, 23.369], [5.576, 9.246, 20.141], [9.1, 10.456, 18.332], [2.091, 5.75, 23.797], [0.343, 2.899, 21.791], [9.094, 8.189, 23.738], [5.505, 6.717, 19.882], [7.273, 3.778, 18.106], [3.885, 2.687, 19.751], [5.598, 0.496, 23.792], [3.789, 4.001, 18.289], [0.385, 3.954, 18.146], [2.334, 1.485, 19.374], [7.376, 2.539, 19.704], [9.099, 1.46, 19.85], [0.341, 5.425, 21.982], [3.841, 6.9, 23.367], [1.927, 10.38, 18.127], [9.094, 9.557, 22.26], [5.536, 5.223, 18.406], [7.299, 7.754, 19.704], [5.651, 4.024, 20.13], [9.148, 5.281, 18.373], [7.265, 6.358, 18.1], [9.091, 5.748, 23.8], [0.343, 1.642, 23.37], [5.595, 9.56, 22.264], [5.013, 1.394, 16.956], [5.593, 5.752, 23.796], [1.978, 9.28, 20.038], [2.663, 10.17, 16.184], [2.046, 3.988, 20.142], [7.346, 0.174, 21.972], [5.593, 2.938, 23.744], [9.094, 2.934, 23.752], [2.093, 9.563, 22.261], [2.09, 8.191, 23.733], [0.343, 8.151, 21.78], [7.344, 6.896, 23.369], [0.343, 0.178, 21.974], [9.093, 4.306, 22.277], [7.353, 2.897, 21.791], [5.59, 8.192, 23.739], [9.22, 9.276, 20.08], [3.844, 8.152, 21.781], [0.332, 9.099, 17.958], [2.086, 5.244, 18.428], [2.125, 6.698, 19.887], [6.051, 2.909, 14.542], [5.676, 10.351, 18.319], [5.543, 4.528, 16.39], [7.348, 8.146, 21.782], [3.842, 5.424, 21.984], [3.406, 2.225, 14.744], [3.847, 0.178, 21.976], [5.594, 4.312, 22.274], [2.095, 2.937, 23.744], [8.701, 2.69, 15.609], [9.07, 3.993, 20.054], [7.397, 1.207, 17.996], [0.342, 6.898, 23.366], [3.806, 6.59, 17.956], [3.822, 7.905, 19.686], [9.092, 0.491, 23.79], [5.504, 1.462, 19.697], [7.345, 5.424, 21.983], [2.091, 4.31, 22.273], [3.845, 2.899, 21.787], [7.418, 5.261, 11.356], [6.969, 6.142, 15.317], [5.472, 5.385, 13.74], [8.887, 5.282, 16.316], [0.381, 6.43, 18.085], [0.276, 4.372, 14.79], [3.81, 9.382, 18.29], [4.227, 0.541, 15.117], [0.283, 1.143, 18.022], [8.425, 1.141, 13.844], [6.666, 2.578, 16.417], [7.364, 9.183, 18.344], [9.09, 6.727, 19.852], [8.613, 10.05, 16.283], [9.921, 8.455, 15.113], [8.241, 4.583, 13.925], [6.657, 4.021, 12.708], [3.31, 7.931, 16.125], [4.25, 4.062, 14.67], [5.635, 9.244, 16.423]]}, "structure_after_r2SCAN": {"cell_angstrom": [10.5, 10.5, 29.0], "elements": "O O O O O Si Si O Si Si Si Si O O O O O O Si O O O Si O Si Si O Si Si O O O O O O Si O O O O Si O O O O Si Si Si O O O Si Si Si O O O O O O O Si O O O Si O O Si Si O O Hf Hf O Hf Hf O Hf O O O O O Hf O O O O Hf O O Hf Hf Hf Hf Hf O Hf O O Hf Hf O O O O O O O O Hf O O Hf O Hf O O O O O Hf O O Hf O O O O O Hf O O O O Hf O Hf O O O Hf O O Ca O O O O O Zr O Ca Zr O O O Ca O Zr Ca Zr O", "tags": "11100010101011010011110001001100010111001110101101010011110111000111000021212112221112111112212111112221211122222222222121111112212221112112122211111111111111111111", "positions_angstrom": [[7.256, 0.597, 9.743], [1.185, 7.812, 9.776], [7.248, 9.944, 12.113], [3.056, 2.138, 5.322], [9.836, 2.84, 7.615], [6.588, 8.017, 8.572], [9.002, 3.941, 15.023], [6.633, 6.939, 7.368], [2.72, 8.238, 9.392], [5.746, 5.693, 6.88], [4.02, 3.284, 10.778], [9.728, 3.36, 6.061], [9.279, 9.627, 10.537], [1.302, 2.972, 11.739], [7.892, 8.933, 8.417], [2.246, 0.355, 11.521], [4.562, 0.267, 6.49], [6.863, 2.815, 7.555], [7.844, 6.611, 10.836], [7.351, 7.926, 14.732], [4.45, 3.136, 12.311], [6.624, 7.361, 10.039], [1.737, 2.535, 6.156], [1.404, 1.349, 7.232], [3.181, 6.99, 6.735], [0.276, 6.457, 9.889], [0.522, 5.616, 8.564], [4.098, 9.515, 7.356], [8.682, 9.143, 11.986], [3.826, 9.685, 13.285], [2.936, 9.624, 8.508], [5.341, 8.984, 8.245], [10.031, 4.957, 6.186], [9.549, 9.606, 13.242], [1.696, 6.51, 6.334], [1.752, 1.707, 10.779], [3.46, 8.595, 10.808], [2.206, 4.853, 13.31], [3.284, 7.019, 8.37], [5.412, 4.876, 8.241], [3.641, 9.969, 11.705], [0.535, 1.535, 9.74], [3.116, 4.662, 10.78], [1.871, 3.975, 6.924], [3.078, 2.216, 10.022], [6.883, 3.196, 5.96], [1.799, 4.538, 11.736], [6.877, 9.263, 15.475], [3.531, 8.483, 6.234], [6.414, 0.229, 14.85], [0.426, 2.668, 5.2], [1.306, 5.183, 14.7], [5.512, 3.273, 8.355], [0.095, 1.511, 8.188], [9.178, 6.62, 9.904], [8.345, 7.556, 12.071], [0.707, 5.606, 11.226], [1.053, 6.752, 14.887], [6.562, 4.777, 5.831], [4.957, 0.313, 11.166], [7.062, 1.964, 11.993], [8.501, 10.175, 9.202], [9.449, 0.382, 8.09], [4.343, 6.039, 6.155], [8.344, 2.953, 5.353], [6.551, 0.631, 11.219], [5.426, 3.107, 9.961], [2.399, 4.708, 15.82], [0.892, 5.282, 7.026], [4.426, 1.811, 6.113], [4.299, 2.592, 7.536], [5.72, 2.302, 5.265], [7.048, 1.113, 23.166], [0.073, 2.111, 19.373], [1.795, -0.03, 23.585], [0.056, 7.377, 19.432], [3.547, 1.12, 23.165], [5.28, 8.771, 19.927], [8.808, 10.011, 18.163], [1.792, 5.223, 23.593], [0.044, 2.373, 21.587], [8.795, 7.663, 23.534], [5.223, 6.248, 19.736], [7.019, 3.364, 17.928], [3.596, 2.217, 19.543], [5.3, -0.031, 23.588], [3.507, 3.563, 18.111], [0.081, 3.496, 17.948], [2.054, 1.007, 19.176], [7.091, 2.073, 19.501], [8.807, 0.98, 19.679], [0.042, 4.898, 21.778], [3.542, 6.373, 23.163], [1.621, 9.924, 17.954], [8.795, 9.031, 22.056], [5.236, 4.785, 18.253], [7.007, 7.308, 19.494], [5.361, 3.53, 19.933], [8.853, 4.823, 18.209], [6.95, 5.946, 17.898], [8.792, 5.221, 23.596], [0.044, 1.116, 23.166], [5.296, 9.034, 22.06], [4.737, 1.06, 16.838], [5.294, 5.225, 23.592], [1.689, 8.788, 19.831], [2.361, 9.835, 16.016], [1.748, 3.49, 19.933], [7.047, -0.352, 21.768], [5.294, 2.412, 23.54], [8.796, 2.408, 23.548], [1.794, 9.037, 22.057], [1.792, 7.664, 23.529], [0.044, 7.624, 21.576], [7.045, 6.37, 23.165], [0.044, -0.349, 21.77], [8.794, 3.78, 22.073], [7.054, 2.371, 21.587], [5.291, 7.666, 23.535], [8.905, 8.771, 19.877], [3.546, 7.625, 21.577], [0.03, 8.64, 17.754], [1.802, 4.782, 18.203], [1.85, 6.214, 19.675], [5.886, 2.695, 14.373], [5.385, 9.924, 18.137], [5.268, 4.162, 16.248], [7.05, 7.62, 21.578], [3.544, 4.898, 21.78], [3.212, 1.963, 14.579], [3.548, -0.349, 21.772], [5.295, 3.786, 22.07], [1.797, 2.411, 23.54], [8.493, 2.463, 15.492], [8.788, 3.498, 19.867], [7.113, 0.774, 17.814], [0.043, 6.372, 23.162], [3.567, 6.166, 17.774], [3.537, 7.433, 19.48], [8.794, -0.036, 23.586], [5.215, 0.984, 19.525], [7.047, 4.897, 21.779], [1.792, 3.784, 22.069], [3.547, 2.373, 21.583], [7.302, 5.18, 11.271], [6.718, 5.906, 15.305], [5.288, 5.189, 13.681], [8.672, 5.03, 16.165], [0.091, 5.969, 17.911], [0.058, 4.139, 14.597], [3.524, 8.915, 18.061], [3.925, 0.252, 15.037], [-0.013, 0.688, 17.848], [8.289, 0.944, 13.78], [6.412, 2.207, 16.218], [7.059, 8.744, 18.127], [8.786, 6.244, 19.665], [8.373, 9.711, 16.119], [9.715, 8.163, 14.983], [8.057, 4.373, 13.783], [6.485, 3.895, 12.579], [3.116, 7.589, 15.963], [4.049, 3.796, 14.524], [5.369, 8.946, 16.168]]}, "run_times": ["melt and quench of 2 cells with the learned potential PET-MAD, 64 runs (164 atoms): 1,963 to 5,732 s each on 4 vCPUs (AMD EPYC, Intel Xeon).", "r²SCAN relaxation, 127 runs (164 atoms): 104 to 916 s each on 16 vCPUs (AMD EPYC, Intel Xeon).", "HSE06 single point, 4 runs (164 atoms): 477 to 692 s each on 16 vCPUs (AMD EPYC, Intel Xeon)."]}